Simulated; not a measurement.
{"property": "binding energies and charge levels of a defect pair", "host": "crystalline InGaZnO₄, with Ga and Zn ordered in rows", "formula": "InGaZnO4", "space_group": "P2/m", "defect": "Al on a site of Ga next to Zn on a site of Ga", "symbol": "Al_Ga–Zn_Ga", "method": "The defects' values and the gaps are calculated by DFT, and not measured. The main ones are the hybrid HSE06's, with PBE0's and r²SCAN's beside them where those were obtained. The program is the DFT code, a plane-wave PAW code, at 420 eV, with one mean-value k-point in each supercell. In every functional the cell is held at r²SCAN's lattice, and the host's sites and the distances between them are r²SCAN's. At each charge r²SCAN relaxed many starts in the small cell (sites, bonds made or broken, spins and random moves), and the best of those in the main cell. HSE06 then relaxed the best few at the charges that might be stable, with further starts where a carrier might settle on one atom. PBE0, whose gap is wider, relaxed HSE06's lowest states again. Charged cells have Kumagai and Oba's correction (Phys. Rev. B 89, 195205), by our own code, with the static permittivity. Band edges are the perfect crystal's in the same functional, a hybrid's from a coarse mesh plus r²SCAN's change to a fine one, and they aren't shifted to the measured gap. As a check of the size, r²SCAN's lowest structures were relaxed again in the large cell. There is no spin–orbit coupling, dispersion term or vibrational energy. Each run's spin is collinear and fixed. Open shells with no net spin were tried only on dangling bonds in a covalent crystal, or where some moments had turned over by themselves. Holes on separate anions were mostly tried only with parallel spins, so their net spin is undecided.", "known_error": "Against 60 measured levels of pairs, most of them in Si and none a deep one in an oxide, this method's HSE06 missed by 0.09 eV on average and by at most 0.42, so close levels or spins may be in the wrong order, and 14 of the 60 came out metastable or at or beyond a band's edge. Against 18 measured binding energies HSE06 missed by 0.21 eV on average and by at most 0.74, nearly always binding too strongly. Other functionals' values weren't checked against measurements. Levels in wide-gap oxides and nitrides are probably less sure, since they move with the share of exact exchange. The large cell moved about 95% of r²SCAN's levels and bindings by 0.09 eV or less, though it tends to move a layered host's further. Searching 61 defects again, with three times the random moves, found a lower state in HSE06 for 5 of them, by 0.2 to 0.5 eV, and at 7 of 183 stable charges.", "definitions": "The two parts are nearest neighbours of their kinds of site, and an interstitial lies beside its partner or on an atom beside it. A binding energy is the separate parts' energy less the pair's, so it's positive where they attract. At a fixed charge the parts share it in the cheapest way that their counted states allow, which may leave a hole (h⁺) or an electron (e⁻) to the crystal. At a given Fermi level each has its own stable charge, and electrons come and go at that level. A neutral defect is the lowest of its neutral state and its charged ones with their carriers given to the crystal, at the band's edge or self-trapped. Each charge has the lowest sites, shape and spin that were found for it, so a level may join states on unlike sites. Levels are thermodynamic. Stable charges, structures and unlabelled values are HSE06's. A level at or just beyond an edge is of a localised state, and may lie inside the real gap, above all where HSE06's is too narrow. Another functional's values are for the same charges, from its own valence band, and may lie outside its own gap. They're left out where no such state was obtained in it, or its lowest isn't counted. A state isn't counted if a carrier has over 30% of its weight spread on the far half of the atoms, so shallow, hydrogen-like levels are missing, and such a donor or acceptor shows as charged across the gap. Nor is one in which the host breaks down at an extreme charge, by joining its anions with more holes than the parts bring or by further atoms leaving their sites, though most that have a milder charge's shape do count, as do most pairs with v_O at +2. Such states weren't searched in full. A state's energy is its cell's less the perfect cell's, with its electrons exchanged at the valence band's top and no reservoir for its atoms. Its nearest atoms are in Å from its middle. An atom's moment is the spin in its share of the cell, which can be a neighbour's dangling bond's. A small v is a vacancy.", "notes_with_values_in_HSE06_unless_they_name_another_method": [], "band_gap_eV": {"HSE06": 2.98, "PBE0": 3.68, "r2SCAN": 1.78}, "binding_energies": {"at_fixed_charge": [{"reaction": "Al_Ga(0) + Zn_Ga(0) → Al_Ga–Zn_Ga(0)", "binding_eV": {"HSE06": 0.12, "PBE0": 0.12, "r2SCAN": 0.04, "r2SCAN_in_the_large_cell": 0.04}}, {"reaction": "Al_Ga(0) + Zn_Ga(-1) → Al_Ga–Zn_Ga(-1)", "binding_eV": {"HSE06": 0.04, "PBE0": 0.04, "r2SCAN": 0.04, "r2SCAN_in_the_large_cell": 0.04}}], "by_fermi_level_in_HSE06": [{"fermi_level": "the valence band's top", "reaction": "Al_Ga(0) + Zn_Ga(+1) + e⁻ → Al_Ga–Zn_Ga(0)", "binding_eV": {"HSE06": 0.07}}, {"fermi_level": "mid-gap", "reaction": "Al_Ga(0) + Zn_Ga(-1) → Al_Ga–Zn_Ga(-1)", "binding_eV": {"HSE06": 0.04}}, {"fermi_level": "the conduction band's bottom", "reaction": "Al_Ga(0) + Zn_Ga(-1) → Al_Ga–Zn_Ga(-1)", "binding_eV": {"HSE06": 0.04}}], "between_neutral_defects_in_HSE06": {"binding_eV": {"HSE06": 0.12}, "with_their_carriers_in_the_crystal": []}, "further_apart_in_r2SCAN": {"charge": -1, "about": "Some pairings beyond nearest neighbours, on the nearest pair's kinds of site, each relaxed once at its spin, with no search. A negative energy means that it's bound more strongly.", "pairings": [{"sites_apart_Å": 4.51, "energy_above_the_nearest_pair_eV": {"r2SCAN": 0.01}}, {"sites_apart_Å": 4.61, "energy_above_the_nearest_pair_eV": {"r2SCAN": 0.02}}]}}, "stable_charges_in_HSE06": [0, -1], "charge_transition_levels": [{"transition": "(0/-1)", "above_valence_band_eV": {"HSE06": 0.69, "PBE0": 1.08, "r2SCAN": 0.21, "r2SCAN_in_the_large_cell": 0.2}, "below_conduction_band_in_HSE06_eV": 2.29}], "parts_alone": {"Al_Ga": {"stable_charges_in_HSE06": [0], "charge_transition_levels": []}, "Zn_Ga": {"stable_charges_in_HSE06": [1, 0, -1], "charge_transition_levels": [{"transition": "(+1/0)", "above_valence_band_eV": {"HSE06": 0.05, "PBE0": 0.43, "r2SCAN": -0.11}, "below_conduction_band_in_HSE06_eV": 2.93}, {"transition": "(0/-1)", "above_valence_band_eV": {"HSE06": 0.61, "PBE0": 1.0, "r2SCAN": 0.21, "r2SCAN_in_the_large_cell": 0.2}, "below_conduction_band_in_HSE06_eV": 2.37}]}}, "states": [{"method": "HSE06", "charge": 2, "stable_for_fermi_levels_eV": null, "net_spin_μB": 3, "structure": "One Al lies on a 5-fold site of Ga, with 5 O at 1.79 to 1.91 Å. One Zn lies on a 5-fold site of Ga, with 4 O at 1.92 to 2.04 Å. Those two atoms are 3.26 Å apart. Its largest moments, in μB, are 0.76 on O, 0.69 on O, 0.34 on O and 0.20 on O.", "energy_eV": {"HSE06": 3710.916}, "of_which_Kumagai_Oba_correction_eV": 0.426}, {"method": "HSE06", "charge": 1, "stable_for_fermi_levels_eV": null, "net_spin_μB": 2, "structure": "One Al lies on a 5-fold site of Ga, with 5 O at 1.82 to 1.94 Å. One Zn lies on a 5-fold site of Ga, with 4 O at 1.92 to 2.07 Å. Those two atoms are 3.27 Å apart. Its largest moments, in μB, are 0.73 on O, 0.64 on O and 0.13 on O.", "energy_eV": {"HSE06": 3710.63}, "of_which_Kumagai_Oba_correction_eV": 0.085}, {"method": "HSE06", "charge": 0, "stable_for_fermi_levels_eV": [0.0, 0.69], "net_spin_μB": 1, "structure": "One Zn lies on a 5-fold site of Ga, with 4 O at 1.94 to 1.98 Å. One Al lies on a 5-fold site of Ga, with 5 O at 1.82 to 1.93 Å. Those two atoms are 3.29 Å apart. Its largest moments, in μB, are 0.77 on O and 0.10 on O.", "energy_eV": {"HSE06": 3710.615}, "of_which_Kumagai_Oba_correction_eV": 0, "nearest_atoms": ["Zn 0.88 0.51 -1.29", "Al -0.88 -0.51 1.29", "O -2.38 0.51 1.17", "O -0.75 -2.32 1.17", "O 0.72 0.42 1.24", "O -0.79 -0.46 3.17", "O -0.74 -0.43 -0.63", "O 0.86 0.50 -3.23", "O 0.82 2.43 -0.81", "O 2.52 -0.50 -0.82"], "next_state_found": {"method": "HSE06", "higher_by_eV": {"HSE06": 0.14}, "net_spin_μB": 1, "structure": "One Al lies on a 5-fold site of Ga, with 5 O at 1.81 to 2.12 Å. One Zn lies on a 5-fold site of Ga, with 5 O at 1.94 to 2.47 Å. Those two atoms are 3.29 Å apart. Its largest moments, in μB, are 0.75 on O and 0.11 on O."}}, {"method": "HSE06", "charge": -1, "stable_for_fermi_levels_eV": [0.69, 2.98], "net_spin_μB": 0, "structure": "One Zn lies on a 5-fold site of Ga, with 5 O at 1.98 to 2.36 Å. One Al lies on a 5-fold site of Ga, with 5 O at 1.78 to 1.96 Å. Those two atoms are 3.07 Å apart.", "energy_eV": {"HSE06": 3711.307}, "of_which_Kumagai_Oba_correction_eV": 0.197, "nearest_atoms": ["Zn 0.81 0.47 -1.21", "Al -0.81 -0.47 1.21", "O 0.73 0.42 1.15", "O -2.38 0.50 1.13", "O -0.75 -2.31 1.13", "O -0.85 -0.49 3.15", "O -0.86 -0.49 -0.74", "O 0.78 2.44 -0.91", "O 2.51 -0.55 -0.92", "O 0.82 0.47 -3.23"], "next_state_found": {"method": "HSE06", "higher_by_eV": {"HSE06": 0.03}, "net_spin_μB": 0, "structure": "One Zn lies on a 5-fold site of Ga, with 5 O at 1.99 to 2.30 Å. One Al lies on a 5-fold site of Ga, with 5 O at 1.79 to 2.11 Å. Those two atoms are 3.29 Å apart."}}], "search": {"charges_tried": [-3, -2, -1, 0, 1, 2], "r2SCAN_relaxations_in_the_small_cell": 177, "r2SCAN_relaxations_in_the_main_cell": 21, "HSE06_relaxations": 19}, "host_crystal": {"lattice": "relaxed in r²SCAN", "primitive_cell_Å": ["6.6339 0.0247 0.0277", "-1.6478 2.8541 0.0000", "1.6985 0.9806 8.6079"], "atoms_Å": ["Ga 1.6543 2.8578 0.0470", "In 1.6927 2.8800 5.5759", "Ga 0.0327 1.9216 2.4968", "O 1.6350 2.8467 2.2002", "O 0.0520 1.9327 0.3436", "O 6.6606 1.9428 4.4664", "O 5.0066 0.9878 6.7130", "Zn 1.6929 0.9774 8.5639", "In 5.0097 2.8923 5.5897", "Zn 3.3403 1.9285 2.5878", "O 5.0529 2.9173 2.3209", "O 3.2680 1.8868 0.2505", "O 3.3670 1.9440 4.5695", "O 1.6662 0.9620 6.5822"], "static_permittivity_in_r2SCAN_xx_yy_zz": [9.2, 9.1, 17.2], "supercells": {"small": {"atoms": 84, "nearest_image_Å": 9.9}, "main": {"atoms": 168, "nearest_image_Å": 13.2, "matrix": [[-2, -3, 1], [0, 3, -1], [-1, -3, -1]], "k_point": [0.147, 0.187, -0.292]}, "large": {"atoms": 336, "nearest_image_Å": 17.3}}}, "run_times": ["search of many r²SCAN relaxations, four at a time, in the small cell, 8 runs (84 atoms): 399 to 1,057 s each on 16 vCPUs (AMD EPYC).", "r²SCAN relaxation, in the main cell, 24 runs: 75 to 299 s each on 8 vCPUs (AMD EPYC, Intel Xeon).", "HSE06 band edges, in the primitive cell (14 atoms): 20 s on 32 vCPUs (AMD EPYC).", "r²SCAN band edges, in the primitive cell, 2 runs (14 atoms): 8 to 75 s each on 32 vCPUs (AMD EPYC).", "HSE06 relaxation, in the main cell, 20 runs: 7 to 35 s each on one H100.", "r²SCAN relaxation, in the large cell: 64 s on 32 vCPUs (AMD EPYC).", "r²SCAN relaxation, in the large cell, 3 runs: 7 to 11 s each on one H100.", "PBE0 relaxation, in the main cell, 4 runs: 7 to 19 s each on one H100.", "PBE0 band edges, in the primitive cell (14 atoms): 19 s on 32 vCPUs (AMD EPYC)."]}